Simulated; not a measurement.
{"formula": "Ca2CuO3", "space_group": "Immm", "property": "the elastic constants, and the bulk, shear and Young's moduli", "method": {"name": "small strains, starting from the crystal as relaxed in vdW-DF2", "program": "VASP 6.6.1", "run_in": "vdW-DF2", "as_run": ["VASP strained the relaxed crystal, in vdW-DF2."], "by_quantity": ["bulk modulus: vdW-DF2, Hill's mean"], "in_general": "The cell is strained slightly along each independent direction, its atoms are relaxed, and the elastic constants are read from the stresses, in the ground state's own method and magnetic order. The moduli are Hill's means for a dense polycrystal at 0 K. They say how a perfect crystal gives at first, and nothing of when it yields or breaks. Our DFT code, VASP or ABINIT gives the forces and stresses, and our own scripts fit the constants to them. Outside our DFT code they also relax the atoms, and they correct VASP's stress for its cutoff."}, "notes": ["VASP strained the relaxed crystal, in vdW-DF2."], "structure": {"cell": {"a": 3.323, "b": 3.886, "c": 12.409}, "sites": [["Ca", "4i", 0, 0, 0.3502], ["Cu", "2a", 0, 0, 0], ["O", "2d", 0.5, 0, 0.5], ["O", "4i", 0, 0, 0.1619]], "relaxed_in": "vdW-DF2", "starting_structure": "a measured one from the Crystallography Open Database"}, "values": {"bulk_modulus_in_GPa": 105, "shear_modulus_in_GPa": 56, "Young's_modulus_in_GPa": 143}, "notes_on_the_results": {"notes": ["Elastic constants in GPa (atoms relaxed under strains of about 1%, x along a and y in the plane of a and b, averaged over magnetic domains): C₁₁ = 170, C₁₂ = 27.8, C₁₃ = 41.2, C₂₂ = 220, C₂₃ = 115, C₃₃ = 225, C₄₄ = 98.0, C₅₅ = 38.6, C₆₆ = 30.1.", "A polycrystal, by Hill's mean: bulk modulus 105 GPa, shear modulus 56.0 GPa, Young's modulus 143 GPa, Poisson's ratio 0.27."]}, "run_times": {"this_calculation": ["The learned potential PET-OMat, finite-difference Hessian to precondition DFT's relaxation, 9 runs (12 atoms): 8 to 11 s each on 4 vCPUs, summing to 91 s.", "VASP, vdW-DF2 relaxation in a fixed cell for the elastic constants, 9 runs (12 atoms, 2,312 k-points, spin-polarised): from 92 min (2 steps) to 5.1 h (3 steps) on 16 vCPUs, summing to 27 h.", "Together these used 439 vCPU-hours."]}}